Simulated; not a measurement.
{"formula": "Nb2CuP", "space_group": "P2_1/m", "property": "optical response and colour of a metal", "method": {"name": "r²SCAN", "program": "dft", "known_error": "In our tests on 21 metals, its reflectance near 633 nm missed the measured one by 4 percentage points in the median, but by 19 to 28 in copper, TiN and AuAl₂, and in an earlier test by 38 in VN."}, "notes": ["The spectrum is that of independent particles, without local fields or spin–orbit coupling. The free electrons' damping isn't calculated, but taken as 0.1 eV. The transitions between bands are smeared by 0.1 eV, and their lifetimes, which would smooth peaks and dips, are left out.", "A reflectance is a flat surface's at normal incidence, and the colour is that of its mirror reflection in daylight. They and ε are means over polarisations. The film is free-standing and has that mean ε, and the sunlight is AM1.5G. The sphere is far smaller than the wavelength, and a value for a range is a mean over photon energy.", "r²SCAN puts the filled d bands of Cu too high, so any transitions from them begin too low, in a true metal by some tenths of an eV.", "The lowest plasmon is taken as the first energy at which ε₁ rises through zero with an ε₂ under 2, or under 5 if that zero is sharp. The strongest peak of energy loss can lie far higher. Over 8 eV ε₁ often grazes zero, so the plasmon can be many eV wide, and another zero could have counted. Its energy hasn't been tested against measurement."], "values": {"unscreened_plasma_energy_of_free_electrons_eV": 2.57, "least_unscreened_plasma_energy_over_polarisations_eV": 2.25, "polarisation_of_plasmon_and_onset": "in the direction in which the crystal conducts best", "lowest_plasmon_eV": 19.62, "interband_onset_eV": null, "reflectance_percent": {"450 nm": 50, "550 nm": 51, "633 nm": 53, "650 nm": 54}, "permittivity_at_633_nm": {"ε1": 4.6, "ε2": 23}, "interband_ε2": {"0.5 eV": 75, "0.75 eV": 50, "1 eV": 37, "1.25 eV": 31, "1.5 eV": 27, "2 eV": 23, "3 eV": 17, "5 eV": 10}, "colour_CIELAB": {"L*": 77, "a*": 1, "b*": 1, "C*": 2}, "sunlight_absorbed_by_an_opaque_piece_percent": 44, "daylight_through_a_10_nm_film_percent": 21, "width_of_hyperbolic_range_eV": 0.0, "absorption_of_a_small_sphere_in_water_um2_per_um3": {"400 to 700 nm": 12, "700 to 1350 nm": 4.5}, "mean_interband_ε2_from_800_to_2500_nm": 41}, "structure": {"cell": {"a": 5.05, "b": 3.549, "c": 6.997, "beta": 110.04}, "sites": [["Nb", "2e", 0.1892, 0.25, 0.4286], ["Nb", "2e", 0.1986, 0.25, 0.9203], ["Cu", "2e", 0.6486, 0.25, 0.7845], ["P", "2e", 0.6433, 0.25, 0.2851]], "relaxed_in": "r²SCAN", "starting_structure": "a calculated one from the Alexandria database"}, "ground_state": {"method": "r²SCAN", "program": "dft", "energy_above_hull_meV_per_atom": 71, "magnetic_order": "none"}, "notes_on_the_results": {"notes": ["The free electrons' plasma energy is 2.57 eV (2.8 nearly perpendicular to the bc plane, 2.7 along b and 2.3 at 4° from c). The plasmon is given for light polarised in the direction in which the crystal conducts best. That polarisation's ε₁ first rises through zero at 0.44 eV, but with an ε₂ of 85 that is too damped to count as a plasmon. The lowest zero that is sharp, or has little loss, is the plasmon at 19.62 eV.", "For light polarised in the direction in which the crystal conducts best, the ε₂ of the transitions between bands is already over 1 at 0.3 eV, the lowest energy that is looked at, so no onset is given. A clear window, in which it stays under 1 just above the plasmon, is looked for only where the plasmon lies under 5 eV.", "At 633 nm, depending on the polarisation, the reflectance runs from 52 to 55%, a contrast of 3 points.", "The absorption of a small sphere of it in water has no strong, clear peak between 0.5 and 5 eV, but rises to 45 μm² per μm³ by 5 eV. The sphere's plasmon needs ε₁ near −3.5 and a small ε₂.", "From 5.67 eV to 6.93 eV, ε₁ is negative for one polarisation and positive for another, and that is the widest of several such stretches. But to count as hyperbolic it has to be larger in size than ε₂ in both, and no such range is 0.05 eV wide. Within that stretch it comes nearest at 6.48 eV, where ε is −1.7 + 8.9i along b and 0.73 + 9.3i at 38° from a."]}, "run_times": {"this_property": ["r²SCAN single point with independent-particle optics (8 atoms, 528 k-points, 264-point k-mesh for the optics, 108 bands, k·p interpolation between the k-points): 3.3 min on 4 vCPUs (Intel Xeon)."]}}